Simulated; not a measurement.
{"formula": "CuGaSnSe4", "space_group": "I-4", "property": "spin–orbit splittings at the band edges", "method": {"name": "r²SCAN with spin–orbit coupling", "program": "dft", "known_error": "In our tests on 11 semiconductors with no atom heavier than tellurium, r²SCAN's split-off energies were typically 5% under the measured ones (in Carrier and Wei, arXiv:cond-mat/0403409), while its gaps are usually too narrow, and its spin splittings have had only one test against measurement (Sakano et al., arXiv:1205.3005)."}, "notes": ["The bands, and so the gap, were made self-consistent with spin–orbit coupling, with no atom moved.", "The remaining notes are on the crystal's structure and ground state.", "r²SCAN+rVV10 puts Cu's and Ag's filled d levels too high, so such a compound's gap is typically 0.6 to 1.1 eV too narrow, and can close."], "caution": "Some of these results are doubtful; see the notes after them.", "structure": {"cell": {"a": 5.562, "c": 11.108}, "sites": [["Cu", "2a", 0, 0, 0], ["Ga", "2b", 0, 0, 0.5], ["Sn", "2c", 0, 0.5, 0.25], ["Se", "8g", 0.2249, 0.2737, 0.8746]], "relaxed_in": "r²SCAN+rVV10", "starting_structure": "a calculated one from the Materials Project"}, "values": {"r²SCAN_gap_without_the_coupling_eV": 0.79, "r²SCAN_gap_with_the_coupling_eV": 0.73, "valence_top_at": "Γ", "conduction_bottom_at": "Γ", "valence_split_off_energy_eV": 0.2, "valence_spin_splitting_meV": 0, "valence_spin_splitting_coefficient_α_eV_Å": "under 0.05", "conduction_spin_splitting_meV": 0, "conduction_spin_splitting_coefficient_α_eV_Å": 0.19}, "measured": ["Measured on CuGaSnSe4 (tetragonal): band gap 1.42 eV."], "ground_state": {"method": "r²SCAN+rVV10", "program": "dft", "energy_above_hull_meV_per_atom": 12, "magnetic_order": "none"}, "notes_on_the_results": {"notes": ["r²SCAN's gap with the coupling, 0.73 eV, is well under HSE06's with spin–orbit coupling, 1.31, which can make the spin splittings many times too large.", "Without the coupling, the valence edge at Γ has three levels within 12 meV. With it, the second pair of levels there lies 9.8 meV lower than the first, and the third 202 meV lower. That fits one threefold level which the crystal field has split, with a split-off energy of 197 meV, though the levels' orbitals weren't examined.", "Without the coupling, the conduction edge isn't a threefold level that lies clear of the other bands, so it gets no split-off energy.", "Spins at the valence edge: the band's two branches lie within 1 meV of each other. Near Γ they have no splitting that is linear in k, or one with a coefficient under 0.05 eV Å. The fit gives about 0.047, which is too small to be resolved here.", "Spins at the conduction edge: the band's two branches lie within 1 meV of each other. Near Γ they part by 2αk, with a linear coefficient α of 0.19 eV Å across [0 0 1] and next to nothing along it. The spins turn the opposite way to k as k goes round the point, in Dresselhaus's pattern. Their component along any one axis makes up at most 50% of their squared length, with each direction of k weighted by its splitting squared. Rashba's pattern makes up 0% of the spins' squared length, with the same weights."]}, "run_times": {"this_property": ["r²SCAN single point, 2 runs (7 atoms): 9 s (4×4×4 k-mesh) and 17 s (245 k-points) on 4 vCPUs (AMD EPYC).", "r²SCAN single point with band energies, 2 runs (7 atoms, 128 k-points): 12 s (bands at 3 k-points) and 30 s (bands at 126 k-points) on 4 vCPUs (AMD EPYC).", "r²SCAN+SOC single point with band energies (7 atoms, 5×5×5 k-mesh, with a search for the band edges over many further k-points): 23 s on 16 vCPUs (AMD EPYC).", "Together these used 11 vCPU-minutes."]}}